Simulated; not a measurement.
{"formula": "ZnSnP2", "space_group": "I-42d", "property": "the elastic constants, and the bulk, shear and Young's moduli", "method": {"name": "small strains, starting from the crystal as relaxed in vdW-DF-cx", "program": "VASP 6.6.1", "run_in": "vdW-DF-cx", "as_run": ["VASP strained the relaxed crystal, in vdW-DF-cx."], "in_general": "The cell is strained slightly along each independent direction, its atoms are relaxed, and the elastic constants are read from the stresses, in the ground state's own method and magnetic order. The moduli are Hill's means for a dense polycrystal at 0 K. They say how a perfect crystal gives at first, and nothing of when it yields or breaks. Our DFT code, VASP or ABINIT gives the forces and stresses, and our own scripts fit the constants to them. Outside our DFT code they also relax the atoms, and they correct VASP's stress for its cutoff."}, "notes": ["VASP strained the relaxed crystal, in vdW-DF-cx."], "structure": {"cell": {"a": 5.637, "c": 11.314}, "sites": [["Zn", "4a", 0, 0, 0], ["Sn", "4b", 0, 0, 0.5], ["P", "8d", 0.2259, 0.25, 0.125]], "relaxed_in": "vdW-DF-cx", "starting_structure": "a calculated one from the Materials Project"}, "values": {"bulk_modulus_in_GPa": 71, "shear_modulus_in_GPa": 39, "Young's_modulus_in_GPa": 100}, "notes_on_the_results": {"notes": ["Elastic constants in GPa (atoms relaxed under strains of about 1%, x along a and y in the plane of a and b): C₁₁ = 105, C₁₂ = 54.3, C₁₃ = 53.9, C₃₃ = 108, C₄₄ = 51.9, C₆₆ = 51.9.", "A polycrystal, by Hill's mean: bulk modulus 71.3 GPa, shear modulus 39.3 GPa, Young's modulus 99.6 GPa, Poisson's ratio 0.27."]}, "run_times": {"this_calculation": ["The learned potential PET-OMat, finite-difference Hessian to precondition DFT's relaxation, 4 runs (8 atoms): 10 to 12 s each on 4 vCPUs (AMD EPYC), summing to 44 s.", "VASP, vdW-DF-cx relaxation in a fixed cell for the elastic constants, 4 runs (8 atoms, 288 k-points, 3 steps): 3.0 to 7.3 min each on 16 vCPUs (AMD EPYC), summing to 18 min.", "Together these used 4.8 vCPU-hours."]}}